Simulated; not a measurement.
{"formula": "AcScWO6", "space_group": "P-31c", "property": "band gap", "method": {"name": "HSE06, without phonons or spin–orbit coupling, but for the values that name the coupling", "program": "dft"}, "notes": ["The change that spin–orbit coupling makes to the gap is from HSE06 made self-consistent with it."], "values": {"band_gap_eV": 4.84, "gap_type": "direct", "valence_top_at": "Γ", "conduction_bottom_at": "Γ", "least_direct_gap_eV": 4.84, "band_gap_with_spin_orbit_eV": 4.69, "least_direct_gap_with_spin_orbit_eV": 4.69}, "structure": {"cell": {"a": 5.343, "c": 10.571}, "sites": [["Sc", "2c", "1/3", "2/3", 0.25], ["Ac", "2b", 0, 0, 0], ["W", "2d", "2/3", "1/3", 0.25], ["O", "12i", 0.0234, 0.3877, 0.6464]], "relaxed_in": "r²SCAN", "starting_structure": "a calculated one from the Alexandria database"}, "ground_state": {"method": "r²SCAN", "program": "dft", "energy_above_hull_meV_per_atom": 34, "band_gap_eV": 3.79, "band_gap_with_spin_orbit_eV": 3.64, "magnetic_order": "none"}, "notes_on_the_results": {"on_the_method": {"known_error": "In our tests on 35 oxides of early transition metals to which it gave over 4 eV, HSE06's gap was always wider than the measured one, mostly an edge of absorption, by 1.0 eV on average."}}, "run_times": {"this_property": ["HSE06 single point with band energies (18 atoms, 32 k-points, bands at 1 k-point): 18 s on 32 vCPUs (AMD EPYC).", "HSE06 single point (18 atoms, 18 k-points): 12 s on 16 vCPUs (Intel Xeon).", "HSE06+SOC single point (18 atoms, 18 k-points): 2.8 min on 32 vCPUs (Intel Xeon).", "Together these used 1.7 vCPU-hours."]}}